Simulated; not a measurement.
{"formula": "Mg5Ir2", "space_group": "P6_3/mmc", "property": "Mössbauer parameters", "of": {"nucleus": "193Ir"}, "method": {"name": "r²SCAN", "program": "dft", "known_error": "These runs use's own PAW data, which differ from the ground state's."}, "notes": ["Spin–orbit coupling is left out, which can move the gradients at and beside Ir. In our tests it moved some heavy elements' by next to nothing, and Bi's in Bi₂Se₃ by over half."], "caution": "Some of these results are doubtful; see the notes after them.", "structure": {"cell": {"a": 8.528, "c": 7.997}, "sites": [["Mg", "2a", 0, 0, 0], ["Mg", "6h", 0.5387, 0.0774, 0.25], ["Mg", "12k", 0.1902, 0.3804, 0.0646], ["Ir", "2c", "1/3", "2/3", 0.25], ["Ir", "6h", 0.8792, 0.7584, 0.25]], "relaxed_in": "r²SCAN", "starting_structure": "a guess, made by putting other elements into another crystal's structure, and relaxing or resizing it with learned potentials"}, "values": {"sites": {"Ir1": {"isomer_shift_mm_per_s": 1.58, "quadrupole_splitting_mm_per_s": -0.53, "Vzz_1e21_V_per_m2": -3.42, "asymmetry": 0, "Vzz_axis": "along c"}, "Ir2": {"isomer_shift_mm_per_s": 0.49, "quadrupole_splitting_mm_per_s": -3.64, "Vzz_1e21_V_per_m2": -22.2, "asymmetry": 0.62, "Vzz_axis": "at right angles to c"}}, "mean_isomer_shift_mm_per_s": 0.76}, "ground_state": {"method": "r²SCAN", "program": "dft", "energy_above_hull_meV_per_atom": 8, "magnetic_order": "none"}, "notes_on_the_results": {"notes": ["The parameters are for atoms at rest. Velocities are for the γ ray of 73 keV. The splitting has the sign of eQVzz, for the ground level's tabulated quadrupole moment Q of +751 mb (Stone, IAEA, INDC(NDS)-0833, 2021). A site's number counts its element's sites in the structure's order.", "At Ir1, a coarser mesh of k-points changes the quadrupole splitting by 0.08 mm/s.", "By Löwdin's projections in the DFT code, Ir1's d orbitals hold 9.00 electrons, and dxy + dx²−y² − (dxz + dyz)/2 − dz² is +0.01, with z along the axis of Vzz; Ir2's d orbitals hold 8.77 electrons, and dxy + dx²−y² − (dxz + dyz)/2 − dz² is +0.06, with z along the axis of Vzz. These counts move charge from anions to cations, so they compare only between sites with like neighbours, and to about 0.03 electron. A positive imbalance makes Vzz more positive, but uneven p orbitals, which aren't counted, often outweigh it.", "The isomer shift is against Ir metal, from the density at the nucleus by a straight line that is fitted to the measured shifts of 7 sites. So few sites make the known error itself unsure, and five of them are complex ions, which we calculated in salts of our own choice."]}, "run_times": {"this_property": ["r²SCAN single point with electric field gradients (28 atoms, 252 k-points): 2.5 min on 4 vCPUs (Intel Xeon).", "r²SCAN single point with electric field gradients on a coarser k-mesh as a check (28 atoms, 150 k-points): 2.6 min on 4 vCPUs (Intel Xeon).", "r²SCAN single point (28 atoms, 252 k-points): 33 s on 16 vCPUs (Intel Xeon).", "Together these used 30 vCPU-minutes."]}}